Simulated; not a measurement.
{"formula": "Cs3Sc2NpS6", "space_group": "C2/m", "property": "magnetic ground state among collinear orders", "method": {"name": "r²SCAN+rVV10", "program": "dft", "known_error": "On compounds of Ce, Yb and the actinides in our tests, it told rightly whether a magnet has a net moment or is an antiferromagnet in 29 of 41, and gave moments to 30 of 43 that have no magnetic order."}, "notes": ["The moments are spins alone, and a site's is that within a sphere whose radius is about 0.4 of its atom's shortest bond.", "A partly filled 5f shell has several states in r²SCAN, and a calculation can end in one that is up to 0.1 eV per atom above the lowest, with another gap and another ranking of the magnetic orders.", "The moments on neptunium are the spins alone, without the orbital moment, which opposes the spin and is usually as large or larger. The real moments on neptunium, and their order, may be quite different, or they may vanish.", "r²SCAN puts the filled 5f levels of neptunium too high and the empty ones too low, so the real gap may be much wider than r²SCAN's."], "caution": "Some of these results are doubtful; see the notes after them.", "values": {"magnetic_order": "antiferromagnetic", "kind_of_order_is_decided_in_this_method": true, "net_moment_μB_per_formula_unit": 0.0, "site_moments_μB": {"Np": [3.58, -3.58]}, "list_of_orders": [{"order": "the ground state's order (spins opposed in 2/3 of the Np–Np pairs at 6.86 Å and all at 8.29 Å)", "energy_meV_per_magnetic_atom": -2.6}, {"order": "spins opposed in 2/3 of the Np–Np pairs at 6.86 Å and none at 8.29 Å", "energy_meV_per_magnetic_atom": -2.0}, {"order": "spins opposed in none of the Np–Np pairs at 6.86 Å and all at 8.29 Å", "energy_meV_per_magnetic_atom": -0.3}, {"order": "parallel spins", "energy_meV_per_magnetic_atom": 0}]}, "structure": {"cell": {"a": 6.869, "b": 11.893, "c": 8.286, "beta": 106.05}, "sites": [["Cs", "2a", 0, 0, 0], ["Cs", "4g", 0, 0.3356, 0], ["Sc", "4h", 0, 0.1668, 0.5], ["Np", "2d", 0, 0.5, 0.5], ["S", "4i", 0.2071, 0, 0.6767], ["S", "8j", 0.2352, 0.324, 0.6779]], "relaxed_in": "r²SCAN+rVV10", "starting_structure": "a calculated one from the Alexandria database"}, "ground_state": {"method": "r²SCAN+rVV10", "program": "dft", "energy_above_hull_meV_per_atom": 14}, "notes_on_the_results": {"notes": ["By their coarse meshes of k-points, the list's energies can be several meV off.", "Spins are opposed in 2/3 of the Np–Np pairs at 6.87 Å and in all at 8.29 Å. The spins form alternating (1 1 −1) layers, 5.3 Å apart. With its spins parallel, the net moment is 4.00 μB per formula unit, which counts the spin outside the spheres too.", "This is the lowest state found from six collinear starts. The list's distances and energies, per Np, are from rougher runs with fewer k-points, on the structure relaxed from parallel spins. With the two compared states relaxed and with the full k-points, this state lies 16.7 meV per Np below parallel spins.", "Its bands and formation energy have no values with spin–orbit coupling, since the further runs for that didn't find the crystal's gap again, even without the coupling.", "The sizes of their spin moments in μB with the coupling, and in brackets without it, are: Np 3.43 (3.61)."]}}